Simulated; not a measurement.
{"material": "amorphous Sr₀.₆Hf₀.₄O₁.₄ on SiGe", "family": "amorphous insulators on silicon, germanium and other cubic channels", "design": {"channel": "SiGe", "host": "Sr", "guest": "Hf", "share": 0.4, "nitrogen": 0}, "what": "one cell of amorphous Sr₀.₆Hf₀.₄O₁.₄", "formula": "Hf17Sr25O59", "method": "Quenched from the melt with the learned potential PET-MAD, which also gave the vibrations, and relaxed with its cell in r²SCAN (our DFT code). The gap with vibrations is from one snapshot, so its difference from the gap at rest is noisy. A gap is at Γ. It passes over one filled level for every 20 anions, and up to as many empty ones that are spread over fewer than ten atoms. The optical permittivity is from r²SCAN in VASP.", "check_against_measurements": {"summary": "This method failed its check, against internal photoemission from one group on 12 channels and photoemission from seven groups on silicon. Between channels, a change in the insulator's conduction edge over the channel's valence edge was 0.68 eV off (root mean square), where 0.5 was allowed and predicting no change gives 0.70. A change of insulator was 0.69 eV off for electrons, against 0.64, and 0.87 for holes, against 0.92. Without silica, both were about twice as far off as predicting no change. Against internal photoemission, the conduction edges of insulators other than silica lay 0.5 eV too low on silicon, on average, and 0.5 eV too high on germanium. Barriers for holes were 0.7 eV too high on average, and Al₂O₃'s and HfO₂'s on silicon 0.9 to 2.3 eV too high. Nine of the alloy channels weren't compared, SiGe among them. The channel's gap, which the barrier for electrons subtracts, is unchecked, as are the density, the permittivity and the bonds.", "properties": {}}, "caveats": ["By our own rule, a cell is partly crystallised if its cations' strongest Bragg peak is over half a perfect crystal's. Glassy ones have 0.15 to 0.4 of it, and some lie between.", "The hybrid's gaps of these glasses can miss those of real films by about 2 eV either way. Silica's is 9.9 eV against a measured 8.9 (Afanas'ev and Stesmans, 2000)."], "quench_ps": 13.8, "partly_crystallised": false, "density_g_cm3": 6.067, "optical_permittivity_zz": 3.349, "gap_ev": {"r2scan": 3.665, "hse06": 4.636, "dielectric_dependent_pbe0": 5.795, "dielectric_dependent_pbe0_with_vibrations": 5.731}, "cations": {"Hf": {"anions_around": 5.529, "median_bond_angstrom": 2.061}, "Sr": {"anions_around": 5.88, "median_bond_angstrom": 2.53}}, "largest_force_left_ev_angstrom": 0.036, "structure_from_learned_potential": {"lattice_angstrom": [[11.993, 0.0, 0.0], [0.0, 11.993, 0.0], [0.0, 0.0, 11.993]], "sites_fractional": [["O", 0.6771, 0.4926, 0.4602], ["O", 0.5682, 0.3109, 0.3501], ["O", 0.5977, 0.6869, 0.8513], ["O", 0.646, 0.7735, 0.6174], ["Sr", 0.0078, 0.2943, 0.3215], ["O", 0.1928, 0.2926, 0.7414], ["O", 0.8997, 0.7337, 0.6198], ["O", 0.146, 0.5228, 0.7339], ["O", 0.9221, 0.2281, 0.5087], ["Hf", 0.4236, 0.2685, 0.2648], ["Hf", 0.6869, 0.8478, 0.1502], ["O", 0.9618, 0.8473, 0.8171], ["O", 0.6003, 0.6958, 0.1003], ["Hf", 0.5095, 0.4799, 0.4335], ["O", 0.4032, 0.6741, 0.7364], ["O", 0.1501, 0.7951, 0.6731], ["Hf", 0.7052, 0.6282, 0.9817], ["O", 0.0413, 0.0892, 0.3365], ["Sr", 0.7234, 0.579, 0.2659], ["O", 0.8157, 0.5963, 0.8445], ["Sr", 0.0236, 0.3637, 0.6443], ["Sr", 0.7851, 0.1448, 0.7021], ["Sr", 0.4881, 0.3009, 0.9848], ["Hf", 0.7846, 0.3582, 0.471], ["O", 0.4474, 0.8589, 0.4868], ["Hf", 0.4874, 0.5548, 0.8271], ["Sr", 0.018, 0.6453, 0.8424], ["Sr", 0.2532, 0.8837, 0.8194], ["O", 0.9387, 0.0229, 0.6516], ["O", 0.1054, 0.4271, 0.9476], ["Sr", 0.2997, 0.989, 0.4418], ["O", 0.4472, 0.9034, 0.7299], ["O", 0.4082, 0.4045, 0.7713], ["Sr", 0.4316, 0.5669, 0.1093], ["Hf", 0.5647, 0.1854, 0.4768], ["O", 0.8842, 0.4675, 0.5429], ["Hf", 0.2343, 0.4337, 0.844], ["Sr", 0.7104, 0.1659, 0.2185], ["Sr", 0.2511, 0.6335, 0.611], ["Sr", 0.9885, 0.5803, 0.1282], ["O", 0.6644, 0.7976, 0.3067], ["Hf", 0.1393, 0.0657, 0.2082], ["O", 0.1337, 0.3941, 0.459], ["O", 0.176, 0.0654, 0.8406], ["Sr", 0.4521, 0.7428, 0.3217], ["Sr", 0.9798, 0.6295, 0.4613], ["Hf", 0.21, 0.8038, 0.1239], ["Sr", 0.9363, 0.8744, 0.2999], ["O", 0.5614, 0.9357, 0.1081], ["O", 0.1048, 0.4534, 0.2331], ["O", 0.4129, 0.1798, 0.6885], ["O", 0.3157, 0.8537, 0.0097], ["O", 0.0871, 0.7312, 0.0284], ["O", 0.0739, 0.9183, 0.1559], ["O", 0.5222, 0.559, 0.2916], ["O", 0.4774, 0.3448, 0.5443], ["O", 0.608, 0.2237, 0.8092], ["O", 0.8084, 0.9621, 0.1696], ["O", 0.2689, 0.9395, 0.236], ["O", 0.4123, 0.1549, 0.4123], ["Sr", 0.7605, 0.8141, 0.7874], ["Hf", 0.2092, 0.4935, 0.353], ["O", 0.1682, 0.1096, 0.5455], ["O", 0.3538, 0.4092, 0.3729], ["Sr", 0.2869, 0.276, 0.5401], ["O", 0.6706, 0.0981, 0.3897], ["O", 0.7743, 0.7859, 0.0051], ["Sr", 0.1986, 0.3314, 0.1027], ["Sr", 0.046, 0.2178, 0.9012], ["O", 0.2931, 0.2797, 0.9357], ["O", 0.6615, 0.9827, 0.8231], ["Sr", 0.3964, 0.0361, 0.0987], ["O", 0.5929, 0.0671, 0.6008], ["O", 0.2857, 0.6811, 0.2024], ["O", 0.3452, 0.5405, 0.9232], ["O", 0.4569, 0.6207, 0.5156], ["O", 0.5189, 0.1901, 0.153], ["O", 0.0671, 0.1689, 0.1023], ["O", 0.9096, 0.6759, 0.2852], ["Hf", 0.5302, 0.0531, 0.7576], ["Sr", 0.5108, 0.8445, 0.9352], ["O", 0.8974, 0.2828, 0.7929], ["O", 0.4192, 0.0752, 0.8915], ["Sr", 0.9427, 0.9, 0.0084], ["O", 0.1763, 0.6308, 0.4292], ["Hf", 0.4859, 0.7704, 0.6226], ["O", 0.6142, 0.4695, 0.7346], ["Hf", 0.5375, 0.3269, 0.697], ["Hf", 0.0151, 0.0804, 0.5109], ["Sr", 0.6592, 0.9156, 0.4685], ["Hf", 0.2948, 0.1708, 0.8121], ["O", 0.387, 0.3777, 0.1462], ["O", 0.2736, 0.1758, 0.2236], ["O", 0.7975, 0.5267, 0.0746], ["O", 0.0154, 0.9103, 0.4825], ["Hf", 1.0, 0.8589, 0.6529], ["O", 0.817, 0.3382, 0.3122], ["O", 0.6797, 0.2779, 0.5794], ["Sr", 0.7673, 0.3994, 0.8792], ["Sr", 0.7426, 0.5922, 0.6364], ["O", 0.58, 0.493, 0.9629]]}, "structure_after_r2scan": {"lattice_angstrom": [[11.865, 0.065, -0.075], [0.065, 11.475, -0.007], [-0.075, -0.007, 12.402]], "sites_fractional": [["O", 0.6772, 0.5016, 0.4573], ["O", 0.57, 0.3137, 0.3517], ["O", 0.5848, 0.696, 0.8732], ["O", 0.6407, 0.7687, 0.627], ["Sr", 0.0239, 0.3144, 0.3486], ["O", 0.1909, 0.2861, 0.7447], ["O", 0.8946, 0.7308, 0.6293], ["O", 0.1421, 0.5259, 0.7408], ["O", 0.9158, 0.2284, 0.5094], ["Hf", 0.4204, 0.2689, 0.2675], ["Hf", 0.6894, 0.8492, 0.1494], ["O", 0.9697, 0.8433, 0.8196], ["O", 0.6157, 0.6828, 0.1175], ["Hf", 0.5083, 0.4875, 0.4306], ["O", 0.3936, 0.6762, 0.7312], ["O", 0.1525, 0.7979, 0.6541], ["Hf", 0.7026, 0.6208, 0.988], ["O", 0.0275, 0.0903, 0.33], ["Sr", 0.7271, 0.5672, 0.2652], ["O", 0.8049, 0.593, 0.8489], ["Sr", 0.0247, 0.3673, 0.6471], ["Sr", 0.7901, 0.148, 0.6927], ["Sr", 0.4883, 0.2892, 0.9873], ["Hf", 0.7855, 0.3592, 0.4669], ["O", 0.4632, 0.865, 0.4799], ["Hf", 0.48, 0.5627, 0.8306], ["Sr", 0.0091, 0.6274, 0.857], ["Sr", 0.2523, 0.8449, 0.8186], ["O", 0.9573, 0.0338, 0.6552], ["O", 0.1006, 0.428, 0.9469], ["Sr", 0.2993, 0.9843, 0.4369], ["O", 0.4423, 0.9085, 0.7258], ["O", 0.4012, 0.4047, 0.774], ["Sr", 0.4361, 0.5671, 0.1072], ["Hf", 0.5677, 0.1862, 0.478], ["O", 0.8895, 0.4694, 0.5338], ["Hf", 0.2319, 0.4323, 0.8477], ["Sr", 0.7146, 0.1728, 0.2282], ["Sr", 0.2457, 0.6153, 0.5989], ["Sr", 0.9841, 0.5715, 0.1298], ["O", 0.6893, 0.8102, 0.3053], ["Hf", 0.1329, 0.058, 0.211], ["O", 0.1466, 0.439, 0.4672], ["O", 0.1898, 0.0451, 0.8331], ["Sr", 0.4666, 0.7728, 0.3014], ["Sr", 0.9886, 0.6431, 0.4618], ["Hf", 0.2052, 0.7913, 0.1261], ["Sr", 0.918, 0.8754, 0.2975], ["O", 0.5429, 0.9187, 0.1267], ["O", 0.1118, 0.4564, 0.2379], ["O", 0.4137, 0.1799, 0.687], ["O", 0.313, 0.8429, 0.0172], ["O", 0.0851, 0.7233, 0.0281], ["O", 0.068, 0.9013, 0.1673], ["O", 0.5168, 0.5739, 0.295], ["O", 0.4753, 0.3502, 0.543], ["O", 0.6149, 0.2294, 0.8], ["O", 0.8031, 0.9775, 0.1565], ["O", 0.2694, 0.9309, 0.2341], ["O", 0.4138, 0.1544, 0.4134], ["Sr", 0.7609, 0.8032, 0.7942], ["Hf", 0.2232, 0.5297, 0.3356], ["O", 0.1625, 0.1159, 0.5212], ["O", 0.354, 0.4158, 0.366], ["Sr", 0.2852, 0.2839, 0.5366], ["O", 0.6837, 0.1005, 0.3988], ["O", 0.776, 0.7852, 0.0095], ["Sr", 0.193, 0.3291, 0.1003], ["Sr", 0.0507, 0.2018, 0.8884], ["O", 0.2882, 0.2717, 0.9362], ["O", 0.666, 0.9823, 0.8241], ["Sr", 0.3824, 0.0377, 0.0986], ["O", 0.6025, 0.0661, 0.6011], ["O", 0.2744, 0.6559, 0.207], ["O", 0.3393, 0.5476, 0.9248], ["O", 0.4484, 0.6204, 0.5205], ["O", 0.5169, 0.1837, 0.1615], ["O", 0.0787, 0.1406, 0.0829], ["O", 0.9116, 0.6662, 0.2849], ["Hf", 0.5368, 0.0549, 0.7506], ["Sr", 0.5115, 0.87, 0.9368], ["O", 0.9017, 0.2864, 0.7868], ["O", 0.4369, 0.0817, 0.8938], ["Sr", 0.9468, 0.9042, 0.0094], ["O", 0.1862, 0.6682, 0.4177], ["Hf", 0.4801, 0.7723, 0.6164], ["O", 0.6048, 0.4823, 0.7351], ["Hf", 0.5325, 0.3335, 0.694], ["Hf", 0.0066, 0.0765, 0.5032], ["Sr", 0.6798, 0.9081, 0.4794], ["Hf", 0.3008, 0.1623, 0.8107], ["O", 0.384, 0.375, 0.144], ["O", 0.2659, 0.1759, 0.2323], ["O", 0.7985, 0.5072, 0.0688], ["O", 0.9775, 0.9029, 0.4833], ["Hf", 0.999, 0.8589, 0.6603], ["O", 0.8245, 0.3478, 0.3137], ["O", 0.6797, 0.2871, 0.5787], ["Sr", 0.7598, 0.3886, 0.8765], ["Sr", 0.7455, 0.5847, 0.6332], ["O", 0.5767, 0.4857, 0.9618]]}, "run_times": ["r²SCAN and HSE06 on the channel's crystal in our DFT code (8 atoms): 40 s on 16 vCPUs (AMD EPYC).", "melt, quench and vibrations of the glass with PET-MAD, 6 runs (101 atoms): 1,459 to 1,551 s each on 4 vCPUs (AMD EPYC).", "r²SCAN relaxation of the glass in our DFT code, 6 runs (101 atoms): 190 to 636 s each on 16 vCPUs (AMD EPYC, Intel Xeon).", "levels of the glass in our DFT code, once with HSE06 and twice with dielectric-dependent PBE0, 6 runs (101 atoms): 449 to 887 s each on 16 vCPUs (AMD EPYC, Intel Xeon).", "melt and quench of the insulator on the channel with PET-MAD, 10 runs (224 atoms): 531 to 1,020 s each on 16 vCPUs (AMD EPYC, Intel Xeon).", "r²SCAN relaxation of the stack in our DFT code, 10 runs (224 atoms): 263 to 1,300 s each on 16 vCPUs (AMD EPYC, Intel Xeon)."]}